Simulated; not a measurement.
{"formula": "Sr4Bi2O", "space_group": "I4/mmm", "property": "point defect", "of": {"defect": "O vacancy"}, "method": {"name": "DD-RSH-CAM supercell at one k-point, with the atoms held where r²SCAN+rVV10 left them after a search in PBEsol, and corrected for its size", "program": "VASP 6.6.1, with our DFT code for the band gap and the permittivities, and pydefect 0.10.1 for the correction", "known_error": "Seven anion vacancies' levels were 0.2 eV from measured ones on average."}, "notes": ["Charges from +2 to 0 were calculated, in a supercell of 56 atoms whose images lie 10.0 Å apart. There, at one mean-value k-point, away from Γ, VASP relaxed five defect structures with PBEsol, and then, with r²SCAN+rVV10, the best at each charge that the defect held. A relaxation stops, often at its first step in the second functional, once it is predicted to gain under 4 meV more in the first or 8 meV in the second, and that gain is counted. One that runs out of steps may have up to 50 meV left. The size correction (after Kumagai and Oba) uses a static permittivity taken as 18 to over 200 by axis. In our DFT code's perturbation theory with r²SCAN a polar vibration is imaginary, at 34i cm⁻¹, so the crystal has no static permittivity of its own, and that vibration is taken as real and very soft.", "In our tests on nine oxides of Zn, Cd or main-group metals, DD-RSH-CAM's gap was always wider than the measured one, by 0.7 eV on average. So this gap may be too wide, and levels may lie nearer one edge or both than is given.", "The remaining notes are on the crystal's structure and ground state.", "Without spin–orbit coupling, the gap in r²SCAN+rVV10 of a compound of Pb, Bi or Po can be far wider than the real one, as it is in PbTe and Bi₂Te₃.", "With spin–orbit coupling a gap in r²SCAN+rVV10 is usually too narrow, so it needn't be nearer the real one than the gap without."], "caution": "Some of these results are doubtful; see the notes after them.", "structure": {"cell": {"a": 5, "c": 17.445}, "sites": [["Sr", "4c", 0, 0.5, 0], ["Sr", "4e", 0, 0, 0.1668], ["Bi", "4e", 0, 0, 0.361], ["O", "2a", 0, 0, 0]], "relaxed_in": "r²SCAN+rVV10", "starting_structure": "a calculated one from the Open Quantum Materials Database"}, "values": {"host_band_gap_eV": 1.52, "stable_charges": [2, 1, 0], "further_charges_may_be_stable": true, "transition_levels": [{"charges": "+2/+1", "above_valence_band_eV": 0.03, "below_conduction_band_eV": 1.49}, {"charges": "+1/0", "above_valence_band_eV": 1.23, "below_conduction_band_eV": 0.29}]}, "ground_state": {"method": "r²SCAN+rVV10", "program": "our DFT code", "energy_above_hull_meV_per_atom": 0, "magnetic_order": "none"}, "notes_on_the_results": {"notes": ["By its imaginary polar vibration the perfect crystal would distort at 0 K, and these numbers are for the undistorted form.", "VASP then ran DD-RSH-CAM on three of the defect's structures and on the perfect cell, with the atoms held. Those are the states that were stable in r²SCAN or might become so, and the hybrid hasn't tested any other charge. The valence-band top is the perfect cell's highest level, moved by r²SCAN's step from its k-point to the true top, and the gap of 1.5 eV is DD-RSH-CAM's by our DFT code. These values leave out spin–orbit coupling, which narrows the ground state's gap by 0.51 eV. DD-RSH-CAM's share of exact exchange falls from 100% at short range to 12% at long range, which is the inverse of the crystal's electronic permittivity, and is half way between at 0.4 Å.", "As the Fermi level rises through the gap, the defect's charge goes from +2 to +1, then 0. (+2/+1) lies 0.03 eV above the valence-band top and 1.49 eV below the conduction-band bottom. (+1/0) lies 1.23 eV above the valence-band top and 0.29 eV below the conduction-band bottom. No negative state was found to be stable in the gap.", "Counting from the valence-band top, the study from r²SCAN+rVV10's energies, in HSE06's gap of 1.4 eV, has (+1/0) at 1.12 eV. That puts (+1/0) 0.30 eV below HSE06's conduction-band bottom.", "At a charge of +2, its 6 nearest Sr (at first 2.50 to 2.91 Å away) move about 0.2 Å outwards. At a charge of +1, with one unpaired electron and 72% of the atoms' spin on six Sr, its 6 nearest Sr (at first 2.50 to 2.91 Å away) move about 0.15 Å outwards. At a charge of 0, its 6 nearest Sr (at first 2.50 to 2.91 Å away) move about 0.1 Å outwards.", "No run was made at a negative charge, since the search stops where PBEsol shows no level of the defect's own for more electrons, so such a state isn't ruled out. That near the valence-band top, and at so high a charge, (+2/+1) may not lie in the gap at all, given the error of the correction for the cell's size."]}, "run_times": {"this_property": ["Our DFT code, r²SCAN DFPT permittivity and Born charges with their ground state (7 atoms, 100 k-points, further k-points of its own for the field's response): 26 s on 16 vCPUs (AMD EPYC).", "Our DFT code, RPA@r²SCAN dielectric matrix at one q-point with its ground state (7 atoms, 9 k-points, 910 empty bands, 150 eV screening cutoff): 17 s on 16 vCPUs (Intel Xeon).", "Our DFT code, DD-RSH-CAM single point (7 atoms, 64 k-points): 34 s on 16 vCPUs (Intel Xeon).", "Our DFT code, r²SCAN single point, 2 runs (7 atoms): 9 s (75 k-points) and 10 s (243 k-points) on 4 vCPUs (AMD EPYC).", "Our DFT code, r²SCAN single point with band energies, 4 runs (7 atoms, 75 k-points): from 5 s (bands at 6 k-points) to 10 s (bands at 50 k-points) on 4 vCPUs (AMD EPYC), summing to 28 s.", "Our DFT code, HSE06 single point (7 atoms, 64 k-points): 39 s on 16 vCPUs (Intel Xeon).", "Our DFT code, r²SCAN single point with band energies (7 atoms, 147 k-points, bands at 4 k-points): 8 s on 4 vCPUs (Intel Xeon).", "Our DFT code, r²SCAN DFPT Γ-point phonons, permittivity and Born charges with their ground state (7 atoms, 100 k-points, further k-points of its own for the field's response): 56 s on 16 vCPUs (Intel Xeon).", "Our DFT code, r²SCAN DFPT Γ-point phonons with their ground state (7 atoms, 392 k-points): 22 s on 16 vCPUs (AMD EPYC).", "pydefect, finite-size charge corrections, 7 runs: 2 s each on 4 vCPUs, summing to 14 s.", "Its runs, timed or not, include those on the perfect crystal, and the semilocal search for the defect's structures."]}}